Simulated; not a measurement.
{"formula": "Ni9AlGe2", "space_group": "P4/mmm", "property": "magnetic ground state among collinear orders", "method": {"name": "r²SCAN", "program": "dft", "known_error": "On metals of V to Ni other than oxides and halides in our tests, it told rightly whether a magnet has a net moment or is an antiferromagnet in 82 of 96, made strong magnets' net moments 14% too large on average, and gave moments to 13 of 22 that have no magnetic order. Its competing phases and elements may have used any of our builds. Put on one zero, their energies agreed within 0.13 meV per atom in nine of ten, but about one magnetic run in fifty ended in another state."}, "notes": ["The moments are spins alone, and a site's is that within a sphere whose radius is about 0.4 of its atom's shortest bond.", "A label such as Ni1 counts that element's sites, in the structure's order.", "Moments that are too large can reverse the polarisation's sign, as they do in iron.", "In our tests r²SCAN made most magnetic metals' net moments too large, a few by over half. A weak moment can be several times too large, and even a large one may not be real."], "caution": "Some of these results are doubtful; see the notes after them.", "values": {"magnetic_order": "ferromagnetic", "kind_of_order_is_decided_in_this_method": false, "net_moment_μB_per_formula_unit": 1.46, "magnetisation_T": 0.13, "site_moments_μB": {"Ni1": 0.36, "Ni2": 0.08, "Ni3": 0.12, "Ni4": 0.25}, "spin_polarisation_at_fermi_level_percent": -74, "list_of_orders": [{"order": "parallel spins", "energy_meV_per_magnetic_atom": 0}, {"order": "spins opposed in all of the Ni4–Ni4 pairs at 7.07 Å", "energy_meV_per_magnetic_atom": 1.9}, {"order": "no moments", "energy_meV_per_magnetic_atom": 15.3}]}, "structure": {"cell": {"a": 3.529, "c": 10.603}, "sites": [["Ni", "1a", 0, 0, 0], ["Ni", "2e", 0, 0.5, 0.5], ["Ni", "2g", 0, 0, 0.3341], ["Ni", "4i", 0, 0.5, 0.1664], ["Al", "1c", 0.5, 0.5, 0], ["Ge", "2h", 0.5, 0.5, 0.3319]], "relaxed_in": "r²SCAN", "starting_structure": "a calculated one from the Alexandria database"}, "ground_state": {"method": "r²SCAN", "program": "dft", "energy_above_hull_meV_per_atom": 0}, "notes_on_the_results": {"notes": ["By their coarse meshes of k-points, the list's energies can be several meV off.", "The polarisation is averaged over about 0.1 eV, and is negative since it favours the minority spin.", "The magnetic order is undecided, since the lowest states are too close to rank with confidence. One of them has opposed spins and no net moment, and the values are for another. DFT often gives a metal weak moments that the real one lacks, so this one's may not be real.", "This is the lowest state found from 15 collinear starts. The list's distances and energies, per magnetic atom, are from rougher runs with fewer k-points, on the structure relaxed from parallel spins. With the full k-points, and relaxed only where that promised a gain, the best other state lies 1.2 meV per magnetic atom higher. The atoms that count as magnetic here are 5/9 of the Ni."]}}